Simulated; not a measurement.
{"formula": "Cs3Al2Bi3", "space_group": "P2_1/m", "property": "refractive index and optical absorption", "method": {"name": "r²SCAN with spin–orbit coupling, by independent particles, with the shift that would give HSE06's gap without the coupling, and without excitons, local fields or phonons", "program": "dft", "known_error": "In our tests it missed 15 measured gaps of compounds of Tl, Pb or Bi by 0.4 eV on average, mostly too low, and eight refractive indices were 4% too high."}, "notes": ["Each transition is smeared by 0.1 eV, which limits how well an onset is placed.", "The remaining notes are on the crystal's structure and ground state.", "The ground state's two gaps alone don't show whether spin–orbit coupling has inverted the bands.", "Without spin–orbit coupling, the gap in r²SCAN+rVV10 of a compound of Pb, Bi or Po can be far wider than the real one, as it is in PbTe and Bi₂Te₃.", "With spin–orbit coupling a gap in r²SCAN+rVV10 is usually too narrow, unless the bands are inverted, so it needn't be nearer the real one than the gap without."], "structure": {"cell": {"a": 8.665, "b": 6.495, "c": 11.852, "beta": 109.6}, "sites": [["Cs", "2e", 0.0384, 0.25, 0.146], ["Cs", "2e", 0.3496, 0.25, 0.9393], ["Cs", "2e", 0.9579, 0.25, 0.5964], ["Al", "4f", 0.4863, 0.0013, 0.3461], ["Bi", "2e", 0.3106, 0.25, 0.4631], ["Bi", "2e", 0.6845, 0.25, 0.2655], ["Bi", "2e", 0.7245, 0.25, 0.8275]], "relaxed_in": "r²SCAN+rVV10", "starting_structure": "a guess, made by putting other elements into another crystal's structure, and relaxing or resizing it with learned potentials"}, "values": {"refractive_index_at_long_wavelengths": 3.19, "electronic_permittivity": 10.2, "refractive_index_at_589_nm": 3.6, "refractive_index_at_589_nm_by_polarisation": {"perpendicular to the bc plane": 3.4, "along c": 3.65, "along b": 3.75}, "birefringence_at_long_wavelengths": 0.401, "birefringence_at_589_nm": 0.355, "abbe_number": null, "onset_of_direct_absorption_at_1_per_μm_eV": 0.96, "onset_above_band_gap_eV": 0.29, "onset_of_direct_absorption_at_10_per_μm_eV": 1.59, "direct_absorption_at_589_nm_per_μm": 22, "efficiency_of_an_ideal_solar_cell_0.5_μm_thick_by_direct_absorption_percent": 18.7}, "ground_state": {"method": "r²SCAN+rVV10", "program": "dft", "energy_above_hull_meV_per_atom": 0, "magnetic_order": "none"}, "notes_on_the_results": {"notes": ["Every transition is moved up by 0.22 eV, which without the coupling would make the least direct gap 1.06 eV, as in HSE06. The coupling narrows r²SCAN's least direct gap by 0.37 eV, to 0.48 eV, which the shift makes 0.70 eV. It narrows r²SCAN's band gap by 0.38 eV, and the same change turns the 1.06 eV in HSE06 into 0.67 eV.", "Some polarisation reaches 1 per μm at 0.88 eV, and at 1.11 eV all of them do, a spread of 0.23 eV. The first polarisation lies along b and the last perpendicular to the bc plane, 90° apart.", "Up to 8 eV, the mean ε₂, smoothed by 0.1 eV, has a peak of 11 at 3.1 eV.", "Light of 589 nm lies above the direct gap, so the index there is the real part of a complex one, which we haven't tested and which can change fast with the wavelength. The mean index doesn't rise from 656 nm to 486, where it is 3.57 and 3.45, so it has no Abbe number.", "Sunlight (AM1.5G) offers 61.1 mA/cm² above the band gap of 0.67 eV, of which a film 500 nm thick on a mirror, with no reflection at its front, absorbs 51.7. With only the radiative loss of a perfect absorber with that gap, a film's efficiency would be 18.7%.", "Without the coupling, by the same functional and shift, absorption would reach 1 per μm at 1.10 eV, which is 0.04 eV above its band gap of 1.06 eV; the spread between polarisations would be 0.59 eV; at 589 nm the absorption would be 15 per μm and the index 3.76; a film's efficiency would be 30.4%."]}, "run_times": {"this_property": ["r²SCAN single point (16 atoms, 18 k-points): 18 s on 4 vCPUs (Intel Xeon).", "r²SCAN single point (16 atoms, 72 k-points): 6 s on 16 vCPUs (AMD EPYC).", "r²SCAN single point with band energies, 3 runs (16 atoms, 36 k-points): from 8 s (bands at 28 k-points) to 16 s (bands at 97 k-points) on 16 vCPUs, summing to 39 s.", "HSE06 single point with band energies (16 atoms, 24 k-points, bands at 9 k-points): 97 s on 32 vCPUs (Intel Xeon).", "r²SCAN+SOC single point with band energies (16 atoms, 36 k-points, with a search for the band edges over many further k-points): 17 s on 16 vCPUs (AMD EPYC).", "r²SCAN+SOC ground state and band symmetries (16 atoms, 4×4×4 k-mesh): 7.0 min on 16 vCPUs (Intel Xeon).", "r²SCAN+SOC single point with independent-particle optics (16 atoms, 36 k-points, 288-point k-mesh for the optics, 366 bands): 6.0 min on 16 vCPUs (AMD EPYC).", "r²SCAN single point with independent-particle optics, 2 runs (16 atoms, 183 bands): 39 s (60 k-points, 30-point k-mesh for the optics, k·p interpolation between the k-points) and 78 s (36 k-points, 288-point k-mesh for the optics) on 16 vCPUs.", "Together these used 5.1 vCPU-hours."]}}